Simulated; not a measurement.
{"formula": "MgHf4Zr5", "space_group": "P4/mmm", "property": "optical response and colour of a metal", "method": {"name": "r²SCAN", "program": "dft", "known_error": "In our tests on 21 metals, its reflectance near 633 nm missed the measured one by 4 percentage points in the median, but by 19 to 28 in copper, TiN and AuAl₂, and in an earlier test by 38 in VN."}, "notes": ["The spectrum is that of independent particles, without local fields or spin–orbit coupling. The free electrons' damping isn't calculated, but taken as 0.1 eV. The transitions between bands are smeared by 0.1 eV, and their lifetimes, which would smooth peaks and dips, are left out.", "A reflectance is a flat surface's at normal incidence, and the colour is that of its mirror reflection in daylight. They and ε are means over polarisations. The film is free-standing and has that mean ε, and the sunlight is AM1.5G. The sphere is far smaller than the wavelength, and a value for a range is a mean over photon energy.", "The lowest plasmon is taken as the first energy at which ε₁ rises through zero with an ε₂ under 2, or under 5 if that zero is sharp. The strongest peak of energy loss can lie far higher. Over 8 eV ε₁ often grazes zero, so the plasmon can be many eV wide, and another zero could have counted. Its energy hasn't been tested against measurement."], "values": {"unscreened_plasma_energy_of_free_electrons_eV": 4.25, "least_unscreened_plasma_energy_over_polarisations_eV": 2.82, "polarisation_of_plasmon_and_onset": "across c", "lowest_plasmon_eV": 16.35, "interband_onset_eV": null, "reflectance_percent": {"450 nm": 53, "550 nm": 57, "633 nm": 60, "650 nm": 61}, "permittivity_at_633_nm": {"ε1": -5.9, "ε2": 20}, "interband_ε2": {"0.5 eV": 77, "0.75 eV": 43, "1 eV": 37, "1.25 eV": 31, "1.5 eV": 27, "2 eV": 19, "3 eV": 13, "5 eV": 8.6}, "plasmonic_quality_−ε1/ε2_at_633_nm": 0.3, "colour_CIELAB": {"L*": 80, "a*": 2, "b*": 5, "C*": 5}, "sunlight_absorbed_by_an_opaque_piece_percent": 38, "daylight_through_a_10_nm_film_percent": 25, "width_of_hyperbolic_range_eV": 0.0, "absorption_of_a_small_sphere_in_water_um2_per_um3": {"400 to 700 nm": 17, "700 to 1350 nm": 4.8}, "mean_interband_ε2_from_800_to_2500_nm": 39}, "structure": {"cell": {"a": 3.172, "c": 22.815}, "sites": [["Mg", "1a", 0, 0, 0], ["Hf", "2g", 0, 0, 0.2015], ["Hf", "2g", 0, 0, 0.401], ["Zr", "1d", 0.5, 0.5, 0.5], ["Zr", "2h", 0.5, 0.5, 0.1059], ["Zr", "2h", 0.5, 0.5, 0.3016]], "relaxed_in": "r²SCAN", "starting_structure": "a calculated one from the Alexandria database"}, "ground_state": {"method": "r²SCAN", "program": "dft", "energy_above_hull_meV_per_atom": 73, "magnetic_order": "none"}, "notes_on_the_results": {"notes": ["The free electrons' plasma energy is 4.25 eV (4.8 across c and 2.8 along c). The plasmon is given for light polarised across c, where the crystal conducts best. That polarisation's ε₁ first rises through zero at 8.89 eV, but with an ε₂ of 2.8 that is too damped to count as a plasmon. With such a loss a zero counts only if its width is under a fifth of its energy, and this one's width is 6.17 eV. The lowest zero that is sharp, or has little loss, is the plasmon at 16.35 eV.", "For light polarised across c, the ε₂ of the transitions between bands is already over 1 at 0.3 eV, the lowest energy that is looked at, so no onset is given. A clear window, in which it stays under 1 just above the plasmon, is looked for only where the plasmon lies under 5 eV.", "The absorption of a small sphere of it in water has no strong, clear peak between 0.5 and 5 eV, but rises to 62 μm² per μm³ by 5 eV. The sphere's plasmon needs ε₁ near −3.5 and a small ε₂."]}, "run_times": {"this_property": ["r²SCAN single point with independent-particle optics (10 atoms, 256 k-points, 64-point k-mesh for the optics, 201 bands, k·p interpolation between the k-points): 2.0 min on 4 vCPUs (AMD EPYC)."]}}